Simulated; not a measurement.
{"subject": "Diffusion of Cu along the Σ3 (111)[1-10] symmetric tilt boundary of W (bcc)", "series": ["Solutes and the host's own atoms diffusing along the Σ3 (111)[1-10] symmetric tilt boundary of W (bcc), in which the moving element changes", "Diffusion of Cu along grain boundaries of W (bcc), in which the boundary changes", "Diffusion of Cu along the Σ3 (111)[1-10] symmetric tilt boundary of metals, in which the host changes"], "method": "Plane-wave PAW r²SCAN, at a cutoff of 450 eV, with no spin–orbit coupling, zero-point energy, tunnelling or entropy. The periodic cell has 120 sites and one defect, 9.0 Å from its images. Its size is fixed, as are the atoms at its second boundary, 14.1 Å away. The perfect crystal's cell has 128 sites, and meshes that are about as dense. A learned potential proposed the defect's forms and the hops between them, some of several atoms at once, within about 4.5 Å of the boundary. An optimiser of ours then relaxed on r²SCAN's forces the forms that might be lowest, and the forms and saddles of the lowest routes, aiming at 0.03 eV/Å, on 6 k-points and with a Gaussian smearing of 0.25 eV. Those runs had no spin. It passed by those of the host's hops that the potential, corrected by the case's DFT results, put about 0.3 eV or more under their route's top. Hops in which atoms pass from site to site in a ring round the cell were left out. Each relaxed hop was traced from end to end, in steps that move no atom by more than about 1 Å, so a short one may have no points but its ends and its top. No frequencies were calculated. Each energy is a single point on 30 k-points, with a search for lower electronic states, extrapolated from a smearing of 0.15 eV. There the program solves a few k-points and interpolates to the rest, and the search's trials take a coarser mesh. The other methods are such single points on r²SCAN's deciding structures, on 30 k-points, scaled to their own volume of W: PBEsol (360 eV, lengths × 0.9952) and RPBE (360 eV, lengths × 1.0091). Lengths, charges and moments are r²SCAN's. A route is a chain of hops that carries Cu on without end, at least partly along the named direction, and its migration barrier is its highest point over that defect's lowest form. A guest and its vacancy or extra atom travel together, within about half the cell's width, so routes on which they part are left out. Each activation energy counts from the lowest state in its own cell, so where the boundary binds the mover it can have a higher one than the crystal and still carry more. An activation energy adds the cost of forming that defect from the lowest state of Cu in the same cell, with the host's atoms taken from or given to the perfect crystal.", "known_errors": "In random cases without a gap, a second search, twice as hard and on another potential, changed the easiest direction's value by 0.03 eV on average (2% of the mean value), and by over 0.1 eV in 4 of 32, and the other direction's by 0.02 eV on average (1% of the mean value), and by over 0.1 eV in 3 of 32. In tests, mostly of metals' grain boundaries, a new search in a cell of about twice the area changed the easiest direction's value by 0.15 eV on average (8% of the mean value), and by over 0.1 eV in 7 of 12, and the other direction's by 0.13 eV on average (6% of the mean value), and by over 0.1 eV in 3 of 11. One ordered boundary or interface at 0 K isn't a real one, which is more disordered and has many routes.", "lab_check": "This sort missed its lab check, of activation energies in metals. Differences between guests in one metal were off by 0.41 eV, or 148% of their measured size. Differences between metals' self-diffusion were off by 0.50 eV, or 54% of their measured size. Most guests' measurements are of the triple product, which includes segregation, and were compared with the route's top over the guest in the perfect crystal. The median of three of our higher-energy boundaries stood for a polycrystal. Each was taken in its easiest direction, though a real polycrystal needs the harder ones too.", "clean_boundary": {"method": "r²SCAN", "crystal": "bcc", "sigma": 3, "disorientation_deg": 60.0, "energy_J_m2": 2.584, "excess_volume_A": 0.36, "work_of_separation_J_m2": 5.09, "roomiest_hole_radius_A": 2.16, "roomiest_hole_radius_in_the_bulk_A": 1.77, "repeat_in_coincidence_cells": 1, "found_by": "A search of 3,312 trials on interatomic potentials, ranked by the learned PET-MAD, varied the grains' slide, the boundary's number of atoms and its repeat, at the crystal's composition. r²SCAN relaxed the lowest candidates, and this is the lowest of those that ended soundly, or the simplest that ties with it. Another form lies within 3% of its energy."}, "in_the_perfect_crystal": [{"defect": "Cu on a site", "searched": {"PET-MAD": {"starts": 5, "forms": 1}, "r²SCAN": {"forms": 1}}, "forms": [{"form": "A", "Cu": {"neighbours_A": {"W": [2.75, 2.75, 2.75, 2.75, 2.75, 2.75, 2.75, 2.75, 3.13, 3.13, 3.13, 3.13, 3.13, 3.13]}, "next_atom_beyond_those_A": 4.48, "Voronoi_volume_A3": 15.8, "from_the_nearest_W_site_A": 0.0, "Bader_charge_e": -0.23}, "over_the_lowest_form_eV": {"r²SCAN": 0.0}}], "lowest_form_over_the_lowest_state_of_Cu_here_eV": {"r²SCAN": 0.0, "PBEsol": 0.0, "RPBE": 0.0}}, {"defect": "Cu in place of W, with one W vacancy", "searched": {"PET-MAD": {"starts": 25, "forms": 6, "paths": 17}, "r²SCAN": {"forms": 2, "paths": 2, "further_tops_looked_at": 4}}, "forms": [{"form": "A", "Cu": {"neighbours_A": {"W": [2.7, 2.7, 2.7, 2.78, 2.78, 2.78, 2.9, 3.02, 3.02, 3.02, 3.23, 3.24, 3.24]}, "next_atom_beyond_those_A": 4.31, "Voronoi_volume_A3": 17.5, "from_the_nearest_W_site_A": 0.16, "Bader_charge_e": -0.23}, "emptiest_W_site_before_it_was_emptied": {"neighbours_A": {"W": [2.74, 2.74, 2.74, 2.74, 2.74, 2.74, 2.74, 2.74, 3.17, 3.17, 3.17, 3.17, 3.17, 3.17]}, "next_atom_beyond_those_A": 4.48, "Voronoi_volume_A3": 15.9}, "nearest_atom_to_that_site_now_A": 2.58, "Cu_to_that_A": 2.58, "over_the_lowest_form_eV": {"r²SCAN": 0.0}}, {"form": "B", "Cu": {"neighbours_A": {"W": [2.71, 2.71, 2.71, 2.72, 2.76, 2.76, 2.76, 2.76, 3.12, 3.13, 3.13, 3.13, 3.17]}, "next_atom_beyond_those_A": 4.44, "Voronoi_volume_A3": 16.0, "from_the_nearest_W_site_A": 0.03, "Bader_charge_e": -0.34}, "emptiest_W_site_before_it_was_emptied": {"neighbours_A": {"W": [2.74, 2.74, 2.74, 2.74, 2.74, 2.74, 2.74, 2.74, 3.17, 3.17, 3.17, 3.17, 3.17, 3.17]}, "next_atom_beyond_those_A": 4.48, "Voronoi_volume_A3": 15.9}, "nearest_atom_to_that_site_now_A": 2.71, "Cu_to_that_A": 3.14, "over_the_lowest_form_eV": {"r²SCAN": 0.43}}], "lowest_form_over_the_lowest_state_of_Cu_here_eV": {"r²SCAN": 3.37, "PBEsol": 3.24, "RPBE": 3.01}, "main_hops": [{"hop": 1, "between_forms": ["A", "A"], "atoms_that_move_A": [["Cu", 2.42]], "Cu_at_the_top": {"neighbours_A": {"W": [2.63, 2.63, 2.63, 2.63, 2.63, 2.63]}, "next_atom_beyond_those_A": 3.4, "Voronoi_volume_A3": 19.1, "Bader_charge_e": -0.21}, "top_over_its_two_ends_eV": {"r²SCAN": [0.54, 0.54]}, "top_over_the_lowest_form_eV": {"r²SCAN": 0.54}}, {"hop": 2, "between_forms": ["A", "B"], "atoms_that_move_A": [["W", 2.65]], "W_at_the_top": {"neighbours_A": {"W": [2.62, 2.63, 2.72, 2.72, 2.72], "Cu": [2.64]}, "next_atom_beyond_those_A": 3.18, "Voronoi_volume_A3": 19.3, "Bader_charge_e": 0.15}, "top_over_its_two_ends_eV": {"r²SCAN": [1.93, 1.5]}, "top_over_the_lowest_form_eV": {"r²SCAN": 1.93}}], "lowest_route_in_any_direction": {"hops_in_a_repeat": 5, "repeat_A": 2.74, "highest_hop": 2, "migration_barrier_eV": {"r²SCAN": 1.93, "PBEsol": 1.77, "RPBE": 1.74}}}, {"defect": "Cu as an interstitial, or on a site beside an interstitial W atom", "not_calculated": "The learned potential put this defect's forms, and any routes that it found, over 1 eV above another's."}], "at_the_boundary": [{"defect": "Cu on a site", "searched": {"PET-MAD": {"starts": 21, "forms": 5}, "r²SCAN": {"forms": 1}}, "forms": [{"form": "A", "Cu": {"height_A": 1.38, "neighbours_A": {"W": [2.44, 2.5, 2.63, 2.63, 2.63, 2.93, 2.93, 2.94, 2.94, 2.94, 2.94]}, "next_atom_beyond_those_A": 4.19, "Voronoi_volume_A3": 15.0, "from_the_nearest_W_site_A": 0.14, "Bader_charge_e": -0.6}, "over_the_lowest_form_eV": {"r²SCAN": 0.0}}], "lowest_form_over_the_lowest_state_of_Cu_here_eV": {"r²SCAN": 0.24, "PBEsol": 0.15, "RPBE": 0.14}}, {"defect": "Cu in place of W, with one W vacancy", "searched": {"PET-MAD": {"starts": 86, "forms": 69, "paths": 366}, "r²SCAN": {"forms": 7, "paths": 4, "further_tops_looked_at": 55}}, "forms": [{"form": "A", "Cu": {"height_A": 1.37, "neighbours_A": {"W": [2.42, 2.45, 2.65, 2.67, 2.67, 2.85, 2.88, 2.88, 2.94, 2.95, 2.96]}, "next_atom_beyond_those_A": 4.11, "Voronoi_volume_A3": 14.9, "from_the_nearest_W_site_A": 0.13, "Bader_charge_e": -0.59}, "emptiest_W_site_before_it_was_emptied": {"height_A": 1.24, "neighbours_A": {"W": [2.49, 2.62, 2.7, 2.7, 2.7, 2.87, 2.87, 2.87, 3.07, 3.07, 3.07]}, "next_atom_beyond_those_A": 4.15, "Voronoi_volume_A3": 16.0}, "nearest_atom_to_that_site_now_A": 2.08, "Cu_to_that_A": 4.48, "host_atoms_well_off_their_sites": 1, "over_the_lowest_form_eV": {"r²SCAN": 0.0}}, {"form": "B", "Cu": {"height_A": 1.39, "neighbours_A": {"W": [2.42, 2.43, 2.65, 2.68, 2.68, 2.86, 2.86, 2.89, 2.89, 2.94, 2.94]}, "next_atom_beyond_those_A": 4.12, "Voronoi_volume_A3": 14.7, "from_the_nearest_W_site_A": 0.15, "Bader_charge_e": -0.6}, "emptiest_W_site_before_it_was_emptied": {"height_A": 1.24, "neighbours_A": {"W": [2.49, 2.62, 2.7, 2.7, 2.7, 2.87, 2.87, 2.87, 3.07, 3.07, 3.07]}, "next_atom_beyond_those_A": 4.15, "Voronoi_volume_A3": 16.0}, "nearest_atom_to_that_site_now_A": 2.01, "Cu_to_that_A": 4.48, "over_the_lowest_form_eV": {"r²SCAN": 0.11}}, {"form": "C", "Cu": {"height_A": 1.39, "neighbours_A": {"W": [2.64, 2.65, 2.7, 2.71, 2.71, 2.73]}, "next_atom_beyond_those_A": 3.13, "Voronoi_volume_A3": 18.7, "from_the_nearest_W_site_A": 1.35, "Bader_charge_e": -0.25}, "emptiest_W_site_before_it_was_emptied": {"height_A": 1.24, "neighbours_A": {"W": [2.49, 2.62, 2.7, 2.7, 2.7, 2.87, 2.87, 2.87, 3.07, 3.07, 3.07]}, "next_atom_beyond_those_A": 4.15, "Voronoi_volume_A3": 16.0}, "nearest_atom_to_that_site_now_A": 1.39, "Cu_to_that_A": 1.39, "host_atoms_well_off_their_sites": 1, "over_the_lowest_form_eV": {"r²SCAN": 1.18}}, {"form": "D", "Cu": {"height_A": 1.01, "neighbours_A": {"W": [2.65, 2.74, 2.82, 2.85, 2.92, 2.94, 3.12, 3.16, 3.17, 3.18, 3.18, 3.25]}, "next_atom_beyond_those_A": 3.46, "Voronoi_volume_A3": 18.9, "from_the_nearest_W_site_A": 1.01, "Bader_charge_e": -0.09}, "emptiest_W_site_before_it_was_emptied": {"height_A": 2.0, "neighbours_A": {"W": [2.7, 2.7, 2.7, 2.74, 2.74, 2.74, 2.75, 3.19, 3.19, 3.19, 3.27, 3.27, 3.27]}, "next_atom_beyond_those_A": 4.0, "Voronoi_volume_A3": 17.4}, "nearest_atom_to_that_site_now_A": 1.65, "Cu_to_that_A": 4.59, "host_atoms_well_off_their_sites": 4, "over_the_lowest_form_eV": {"r²SCAN": 1.83}}, {"form": "E", "Cu": {"height_A": 0.94, "neighbours_A": {"W": [2.64, 2.74, 2.8, 2.81, 2.85, 3.02, 3.17, 3.17, 3.17, 3.17, 3.18, 3.19, 3.36]}, "next_atom_beyond_those_A": 3.76, "Voronoi_volume_A3": 18.9, "from_the_nearest_W_site_A": 1.06, "Bader_charge_e": -0.11}, "emptiest_W_site_before_it_was_emptied": {"height_A": 2.0, "neighbours_A": {"W": [2.7, 2.7, 2.7, 2.74, 2.74, 2.74, 2.75, 3.19, 3.19, 3.19, 3.27, 3.27, 3.27]}, "next_atom_beyond_those_A": 4.0, "Voronoi_volume_A3": 17.4}, "nearest_atom_to_that_site_now_A": 1.63, "Cu_to_that_A": 4.6, "host_atoms_well_off_their_sites": 5, "over_the_lowest_form_eV": {"r²SCAN": 1.86}}, {"form": "F", "Cu": {"height_A": 1.75, "neighbours_A": {"W": [2.69, 2.69, 2.69, 2.77, 2.77, 2.77, 2.99, 3.04, 3.04, 3.04, 3.33, 3.33, 3.33]}, "next_atom_beyond_those_A": 3.74, "Voronoi_volume_A3": 17.4, "from_the_nearest_W_site_A": 0.25, "Bader_charge_e": -0.19}, "emptiest_W_site_before_it_was_emptied": {"height_A": 1.24, "neighbours_A": {"W": [2.49, 2.62, 2.7, 2.7, 2.7, 2.87, 2.87, 2.87, 3.07, 3.07, 3.07]}, "next_atom_beyond_those_A": 4.15, "Voronoi_volume_A3": 16.0}, "nearest_atom_to_that_site_now_A": 1.74, "Cu_to_that_A": 5.2, "host_atoms_well_off_their_sites": 3, "over_the_lowest_form_eV": {"r²SCAN": 1.92}}], "lowest_form_over_the_lowest_state_of_Cu_here_eV": {"r²SCAN": 1.2, "PBEsol": 1.09, "RPBE": 1.05}, "main_hops": [{"hop": 1, "between_forms": ["D", "C"], "atoms_that_move_A": [["W", 1.47], ["Cu", 1.19], ["W", 1.07], ["W", 1.02]], "Cu_at_the_top": {"height_A": 1.4, "neighbours_A": {"W": [2.72, 2.73, 2.76, 2.8, 2.86, 2.91, 3.04, 3.05, 3.31, 3.34, 3.36]}, "next_atom_beyond_those_A": 3.46, "Voronoi_volume_A3": 19.3, "Bader_charge_e": -0.09}, "top_over_its_two_ends_eV": {"r²SCAN": [0.16, 0.81]}, "top_over_the_lowest_form_eV": {"r²SCAN": 1.99}}, {"hop": 2, "between_forms": ["F", "E"], "atoms_that_move_A": [["W", 0.89], ["W", 0.89], ["W", 0.87], ["W", 0.86], ["Cu", 0.82]], "Cu_at_the_top": {"height_A": 1.68, "neighbours_A": {"W": [2.66, 2.68, 2.85, 2.86, 2.86, 2.89, 2.9, 3.06, 3.07, 3.07]}, "next_atom_beyond_those_A": 3.34, "Voronoi_volume_A3": 18.0, "Bader_charge_e": -0.16}, "top_over_its_two_ends_eV": {"r²SCAN": [0.2, 0.26]}, "top_over_the_lowest_form_eV": {"r²SCAN": 2.11}}], "lowest_route_along_[1-10]": {"hops_in_a_repeat": 12, "repeat_A": {"[1-10]": 2.24, "[11-2]": 3.88}, "highest_hop": 2, "migration_barrier_eV": {"r²SCAN": 2.11, "PBEsol": 1.93, "RPBE": 1.66}}, "lowest_route_along_[11-2]": {"hops_in_a_repeat": 12, "repeat_A": {"[1-10]": 2.24, "[11-2]": 3.88}, "highest_hop": 2, "migration_barrier_eV": {"r²SCAN": 2.11, "PBEsol": 1.93, "RPBE": 1.66}}}, {"defect": "Cu as an interstitial, or on a site beside an interstitial W atom", "searched": {"PET-MAD": {"starts": 101, "forms": 20, "paths": 372}, "r²SCAN": {"forms": 2, "paths": 1}}, "forms": [{"form": "A", "Cu": {"height_A": 0.0, "neighbours_A": {"W": [2.3, 2.3, 2.64, 2.64, 2.64, 2.86, 2.86, 2.86, 2.86, 2.86, 2.86]}, "next_atom_beyond_those_A": 3.94, "Voronoi_volume_A3": 13.7, "from_the_nearest_W_site_A": 2.0, "Bader_charge_e": -0.59}, "over_the_lowest_form_eV": {"r²SCAN": 0.0}}, {"form": "B", "Cu": {"height_A": 0.0, "neighbours_A": {"W": [2.65, 2.66, 2.66, 2.93, 2.94, 3.05, 3.05, 3.06, 3.06, 3.15, 3.15, 3.15, 3.15]}, "next_atom_beyond_those_A": 3.75, "Voronoi_volume_A3": 18.1, "from_the_nearest_W_site_A": 0.31, "Bader_charge_e": -0.19}, "W_atom_farthest_off_a_site": {"height_A": 0.0, "neighbours_A": {"W": [2.37, 2.37, 2.73, 2.73, 2.82, 2.82, 2.82, 2.83, 3.06, 3.07], "Cu": [2.65]}, "next_atom_beyond_those_A": 3.77, "Voronoi_volume_A3": 14.5, "from_the_nearest_W_site_A": 2.01}, "Cu_to_that_A": 2.65, "host_atoms_well_off_their_sites": 1, "over_the_lowest_form_eV": {"r²SCAN": 2.11}}], "lowest_form_over_the_lowest_state_of_Cu_here_eV": {"r²SCAN": 0.0, "PBEsol": 0.0, "RPBE": 0.0}, "main_hops": [{"hop": 1, "between_forms": ["B", "A"], "atoms_that_move_A": [["Cu", 2.45], ["W", 2.32]], "Cu_at_the_top": {"height_A": 0.0, "neighbours_A": {"W": [2.51, 2.58, 2.59, 2.68, 2.68, 2.75, 2.75, 3.01, 3.01]}, "next_atom_beyond_those_A": 3.65, "Voronoi_volume_A3": 17.1, "Bader_charge_e": -0.37}, "top_over_its_two_ends_eV": {"r²SCAN": [0.27, 2.38]}, "top_over_the_lowest_form_eV": {"r²SCAN": 2.38}}], "lowest_route_along_[1-10]": {"hops_in_a_repeat": 2, "repeat_A": {"[1-10]": 2.24, "[11-2]": 3.88}, "highest_hop": 1, "migration_barrier_eV": {"r²SCAN": 2.38, "PBEsol": 2.32, "RPBE": 2.1}}, "lowest_route_along_[11-2]": {"hops_in_a_repeat": 2, "repeat_A": {"[1-10]": 2.24, "[11-2]": 3.88}, "highest_hop": 1, "migration_barrier_eV": {"r²SCAN": 2.38, "PBEsol": 2.32, "RPBE": 2.1}}}], "result": {"in the perfect crystal": {"carried_in_r²SCAN_by": "Cu in place of W, with one W vacancy", "activation_energy_eV": {"r²SCAN": 5.3, "PBEsol": 5.01, "RPBE": 4.75}}, "along [1-10]": {"carried_in_r²SCAN_by": "Cu as an interstitial, or on a site beside an interstitial W atom", "activation_energy_eV": {"r²SCAN": 2.38, "PBEsol": 2.32, "RPBE": 2.1}}, "along [11-2]": {"carried_in_r²SCAN_by": "Cu as an interstitial, or on a site beside an interstitial W atom", "activation_energy_eV": {"r²SCAN": 2.38, "PBEsol": 2.32, "RPBE": 2.1}}, "segregation_energy_eV_negative_if_bound": {"r²SCAN": -1.49, "PBEsol": -1.29, "RPBE": -1.15}, "easiest_top_over_the_lowest_state_in_the_perfect_crystal_eV": {"r²SCAN": 0.9, "PBEsol": 1.03, "RPBE": 0.95}, "easiest_direction_less_the_perfect_crystal_eV": {"r²SCAN": -2.92, "PBEsol": -2.69, "RPBE": -2.66}, "agreement": "The methods agree on the sign. In r²SCAN, PBEsol and RPBE the activation energy is lower along the boundary. They span 0.26 eV, or 9% of the largest.", "with_the_segregation_energy_counted": {"about": "That difference plus the segregation energy is the change in the activation energy of the flux of Cu, while it's dilute and in equilibrium with the perfect crystal. A strongly bound one soon fills its sites, and then gains less.", "easiest_direction_less_the_perfect_crystal_eV": {"r²SCAN": -4.4, "PBEsol": -3.98, "RPBE": -3.81}, "agreement": "The methods agree on the sign. In r²SCAN, PBEsol and RPBE that flux has a lower activation energy along the boundary. They span 0.59 eV, or 13% of the largest."}, "log10_rates": {"about": "The common logarithm of (kT/h) exp(−E/kT), per second, with that activation energy as E. The prefactor is assumed, and entropies and correlation are left out, so it may be off by a few powers of ten.", "at_100_C": {"easiest direction": {"r²SCAN": -19.3, "PBEsol": -18.4, "RPBE": -15.5, "spread": 3.8}, "perfect crystal": {"r²SCAN": -58.7, "PBEsol": -54.8, "RPBE": -51.3, "spread": 7.4}}, "at_400_C": {"easiest direction": {"r²SCAN": -4.7, "PBEsol": -4.2, "RPBE": -2.6, "spread": 2.1}, "perfect crystal": {"r²SCAN": -26.5, "PBEsol": -24.4, "RPBE": -22.4, "spread": 4.1}}}}, "structures": {"of": "Cu as an interstitial, or on a site beside an interstitial W atom, at the boundary, relaxed in r²SCAN", "cell_A": [[8.9633, 0.0, 0.0], [4.4816, 7.7624, 0.0], [0.0, 0.0, 28.1601]], "boundary_at_z_A": 14.08, "symbols": "W W W W W W W W W W W W W W W W W W W W W W W W W W W W W W W W W W W W W W W W W W W W W W W W W W W W W W W W W W W W W W W W W W W W W W W W W W W W W W W W W W W W W W W W W W W W W W W W W W W W W W W W W W W W W W W W W W W W W W W W Cu", "lowest_form_A": [[0.0, 0.0, 0.0], [4.48, 2.59, 1.24], [2.24, 1.29, 2.0], [2.24, 1.29, 26.16], [4.48, 2.59, 26.92], [2.24, 3.88, 0.0], [6.72, 6.47, 1.24], [4.48, 5.18, 2.0], [4.48, 5.18, 26.16], [6.72, 6.47, 26.92], [4.48, 0.0, 0.0], [8.96, 2.59, 1.24], [6.72, 1.29, 2.0], [6.72, 1.29, 26.16], [8.96, 2.59, 26.92], [6.72, 3.88, 0.0], [11.2, 6.47, 1.24], [8.96, 5.18, 2.0], [8.96, 5.18, 26.16], [11.2, 6.47, 26.92], [0.0, -0.0, 2.88], [4.48, 2.59, 3.84], [2.24, 1.29, 4.72], [0.0, -0.0, 5.63], [4.48, 2.58, 6.54], [2.24, 1.29, 7.46], [0.0, -0.0, 8.38], [4.48, 2.58, 9.22], [2.22, 1.28, 10.17], [0.0, -0.01, 11.16], [4.48, 2.58, 11.78], [2.26, 1.3, 12.82], [0.0, -0.01, 14.08], [2.26, 1.3, 15.34], [4.48, 2.58, 16.38], [0.0, -0.0, 17.0], [2.22, 1.28, 17.99], [4.48, 2.58, 18.94], [0.0, -0.0, 19.77], [2.24, 1.29, 20.7], [4.48, 2.58, 21.62], [0.0, -0.0, 22.53], [2.24, 1.29, 23.44], [4.48, 2.59, 24.32], [0.0, 0.0, 25.28], [2.24, 3.88, 2.89], [6.72, 6.47, 3.85], [4.48, 5.18, 4.72], [2.24, 3.88, 5.63], [6.72, 6.46, 6.56], [4.48, 5.18, 7.46], [2.24, 3.88, 8.38], [6.72, 6.47, 9.3], [4.48, 5.19, 10.17], [2.23, 3.88, 11.11], [6.72, 6.46, 12.06], [4.48, 5.15, 12.82], [2.19, 3.9, 14.08], [4.48, 5.15, 15.34], [6.72, 6.46, 16.1], [2.23, 3.88, 17.05], [4.48, 5.19, 17.99], [6.72, 6.47, 18.86], [2.23, 3.88, 19.78], [4.48, 5.18, 20.7], [6.72, 6.47, 21.6], [2.24, 3.88, 22.53], [4.48, 5.18, 23.44], [6.72, 6.47, 24.31], [2.24, 3.88, 25.27], [4.48, -0.0, 2.89], [8.96, 2.59, 3.85], [6.72, 1.29, 4.72], [4.48, -0.0, 5.63], [8.96, 2.59, 6.56], [6.73, 1.29, 7.46], [4.48, -0.01, 8.38], [8.96, 2.58, 9.3], [6.74, 1.28, 10.17], [4.48, -0.02, 11.11], [8.96, 2.58, 12.06], [6.71, 1.3, 12.82], [4.48, -0.06, 14.08], [6.7, 1.3, 15.34], [8.96, 2.58, 16.1], [4.48, -0.02, 17.05], [6.74, 1.28, 17.99], [8.96, 2.58, 18.86], [4.48, -0.01, 19.78], [6.73, 1.29, 20.7], [8.96, 2.59, 21.6], [4.48, -0.0, 22.53], [6.72, 1.29, 23.44], [8.96, 2.59, 24.31], [4.48, -0.0, 25.27], [6.72, 3.88, 2.89], [11.2, 6.47, 3.85], [8.96, 5.17, 4.73], [6.72, 3.88, 5.63], [11.2, 6.47, 6.56], [8.96, 5.17, 7.46], [6.73, 3.88, 8.38], [11.21, 6.47, 9.3], [8.96, 5.17, 10.19], [6.74, 3.88, 11.11], [11.2, 6.46, 12.06], [8.96, 5.17, 12.83], [6.77, 3.9, 14.08], [8.96, 5.17, 15.33], [11.2, 6.46, 16.1], [6.74, 3.88, 17.05], [8.96, 5.17, 17.97], [11.21, 6.47, 18.86], [6.73, 3.88, 19.78], [8.96, 5.17, 20.7], [11.2, 6.47, 21.6], [6.72, 3.88, 22.53], [8.96, 5.17, 23.43], [11.2, 6.47, 24.31], [6.72, 3.88, 25.27], [4.48, 2.58, 14.08]], "top_of_the_easiest_route_A": [[0.0, 0.0, 0.0], [4.48, 2.59, 1.24], [2.24, 1.29, 2.0], [2.24, 1.29, 26.16], [4.48, 2.59, 26.92], [2.24, 3.88, 0.0], [6.72, 6.47, 1.24], [4.48, 5.18, 2.0], [4.48, 5.18, 26.16], [6.72, 6.47, 26.92], [4.48, 0.0, 0.0], [8.96, 2.59, 1.24], [6.72, 1.29, 2.0], [6.72, 1.29, 26.16], [8.96, 2.59, 26.92], [6.72, 3.88, 0.0], [11.2, 6.47, 1.24], [8.96, 5.18, 2.0], [8.96, 5.18, 26.16], [11.2, 6.47, 26.92], [0.0, 0.0, 2.88], [4.48, 2.59, 3.85], [2.24, 1.29, 4.72], [0.0, -0.0, 5.63], [4.48, 2.59, 6.55], [2.24, 1.29, 7.46], [0.01, 0.0, 8.38], [4.49, 2.59, 9.29], [2.24, 1.29, 10.19], [0.01, -0.0, 11.2], [4.49, 2.58, 12.04], [2.32, 1.32, 12.81], [2.2, 6.43, 16.38], [2.32, 1.32, 15.35], [4.49, 2.58, 16.12], [0.01, -0.01, 16.96], [2.24, 1.28, 17.97], [4.49, 2.59, 18.87], [0.01, 0.0, 19.78], [2.24, 1.29, 20.7], [4.48, 2.58, 21.61], [0.0, -0.0, 22.53], [2.24, 1.29, 23.44], [4.48, 2.59, 24.31], [0.0, 0.0, 25.28], [2.24, 3.88, 2.88], [6.72, 6.47, 3.85], [4.48, 5.17, 4.72], [2.24, 3.88, 5.63], [6.72, 6.47, 6.56], [4.49, 5.17, 7.46], [2.24, 3.87, 8.37], [6.71, 6.48, 9.3], [4.49, 5.17, 10.17], [2.25, 3.85, 11.09], [6.75, 6.47, 12.09], [4.54, 5.08, 12.8], [2.25, 3.9, 14.08], [4.54, 5.08, 15.36], [6.75, 6.46, 16.07], [2.25, 3.84, 17.07], [4.49, 5.17, 17.99], [6.71, 6.47, 18.86], [2.24, 3.87, 19.79], [4.49, 5.17, 20.7], [6.72, 6.47, 21.6], [2.24, 3.88, 22.53], [4.48, 5.17, 23.44], [6.72, 6.47, 24.31], [2.24, 3.88, 25.28], [4.48, 0.0, 2.88], [8.96, 2.58, 3.85], [6.72, 1.29, 4.72], [4.48, -0.0, 5.63], [8.96, 2.58, 6.56], [6.72, 1.3, 7.45], [4.47, 0.0, 8.37], [8.96, 2.57, 9.3], [6.73, 1.3, 10.16], [4.46, 0.02, 11.1], [8.98, 2.61, 12.04], [6.69, 1.36, 12.79], [4.52, -0.01, 14.08], [6.69, 1.36, 15.37], [8.98, 2.61, 16.12], [4.46, 0.01, 17.06], [6.73, 1.3, 18.0], [8.97, 2.57, 18.86], [4.47, 0.0, 19.79], [6.72, 1.3, 20.71], [8.96, 2.58, 21.6], [4.48, -0.0, 22.53], [6.72, 1.29, 23.44], [8.96, 2.58, 24.31], [4.48, -0.0, 25.28], [6.72, 3.88, 2.88], [11.2, 6.47, 3.84], [8.96, 5.17, 4.72], [6.72, 3.88, 5.63], [11.21, 6.47, 6.54], [8.95, 5.17, 7.46], [6.72, 3.88, 8.38], [11.21, 6.47, 9.21], [8.94, 5.17, 10.16], [6.76, 3.9, 11.13], [11.17, 6.44, 11.78], [9.02, 5.2, 12.82], [6.82, 3.93, 14.08], [9.02, 5.2, 15.34], [11.87, 6.79, 14.08], [6.76, 3.89, 17.03], [8.94, 5.16, 18.0], [11.21, 6.47, 18.95], [6.72, 3.88, 19.78], [8.96, 5.17, 20.7], [11.21, 6.47, 21.62], [6.72, 3.88, 22.53], [8.96, 5.17, 23.44], [11.2, 6.47, 24.32], [6.72, 3.88, 25.28], [0.11, 0.88, 14.08]]}, "run_times": ["search for forms and paths on the learned potential PET-MAD, 20 runs (119 to 129 atoms): 2 to 1,704 s each on 8 vCPUs (AMD EPYC, Intel Xeon).", "search for forms and paths on the learned potential PET-MAD, 2 runs (119 to 121 atoms): 1,055 to 1,441 s each on 16 vCPUs (AMD EPYC).", "force constants on the learned potential PET-MAD, from which DFT's optimiser starts, 8 runs (119 to 121 atoms): 37 to 136 s each on 8 vCPUs (AMD EPYC, Intel Xeon).", "r²SCAN relaxations of forms, paths and saddles in the DFT code, 14 runs (119 to 121 atoms): 12 to 195 s each on one H100.", "r²SCAN single point, with a search for lower electronic states, in the DFT code, 19 runs (119 to 128 atoms): 34 to 58 s each on one H100.", "PBEsol stresses of the perfect crystal, for its lattice, in the DFT code (1 atoms): 4 s on 16 vCPUs (AMD EPYC).", "PBEsol single point, with a search for lower electronic states, in the DFT code, 8 runs (119 to 128 atoms): 16 to 29 s each on one H100.", "RPBE stresses of the perfect crystal, for its lattice, in the DFT code (1 atoms): 5 s on 16 vCPUs (AMD EPYC).", "RPBE single point, with a search for lower electronic states, in the DFT code, 8 runs (119 to 128 atoms): 16 to 37 s each on one H100.", "PBEsol single point, with a search for lower electronic states, in the DFT code (120 atoms): 26 s on one H200.", "RPBE single point, with a search for lower electronic states, in the DFT code (120 atoms): 20 s on one H200.", "r²SCAN relaxations of forms, paths and saddles in the DFT code, 6 runs (127 to 128 atoms): 354 to 1,187 s each on 8 vCPUs (AMD EPYC 9755).", "PBEsol single point, with a search for lower electronic states, in the DFT code (128 atoms): 95 s on 16 vCPUs (AMD EPYC).", "RPBE single point, with a search for lower electronic states, in the DFT code (128 atoms): 134 s on 16 vCPUs (AMD EPYC)."]}